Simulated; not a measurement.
{"formula": "SrRh2O4", "space_group": "Pmmn", "property": "Bader charges", "method": {"name": "r²SCAN, with Bader's analysis of the density", "program": "our DFT code", "known_error": "In our tests on over 100 crystals, our DFT code's and VASP's mean charges of an element differed by 0.01 e in the median, and by about 0.3 e at most, in perchlorates, where our DFT code's match a calculation with all the electrons."}, "notes": ["A Bader charge is not an oxidation state: in a salt it's usually smaller, and in an alloy it also counts how the atoms share the space.", "Our own script averages the atoms' charges, and gives any maximum of the density on a bond between two like atoms of a non-metal or metalloid to those atoms.", "The remaining notes are on the crystal's structure and ground state.", "In our tests on compounds of Rh, Ir, Pd, Pt or Au with oxygen or a halogen, the gap in r²SCAN was typically 30 to 50% narrower than HSE06's, which may itself be too wide."], "caution": "The crystal's structure or ground state is in some doubt; see the notes after the results.", "values": {"mean_charges_e": {"Sr": 1.62, "Rh": 1.3, "O": -1.06}, "mean_basin_volumes_Å3": {"Sr": 18.2, "Rh": 12.2, "O": 12.8}}, "structure": {"origin_choice": 2, "cell": {"a": 6.176, "b": 11.326, "c": 5.357}, "sites": [["Sr", "2a", 0.25, 0.25, 0.1433], ["Sr", "2b", 0.25, 0.75, 0.463], ["Rh", "4c", 0, 0, 0], ["Rh", "4e", 0.25, 0.0055, 0.502], ["O", "4e", 0.25, 0.0923, 0.8355], ["O", "4e", 0.25, 0.5861, 0.1706], ["O", "8g", 0.0039, 0.5939, 0.6658]], "relaxed_in": "r²SCAN", "starting_structure": "a calculated one from the Materials Project"}, "ground_state": {"method": "r²SCAN", "program": "our DFT code", "energy_above_hull_meV_per_atom": 5, "magnetic_order": "none"}, "notes_on_the_results": {"notes": ["The remaining notes are on the crystal's structure and ground state.", "The crystal lies 5 meV per atom above another structure of this formula, one built by analogy with a form of CaRh₂O₄, in space group Pnma."]}, "run_times": {"this_property": ["Our DFT code, r²SCAN single point with Bader charges (28 atoms, 108 k-points): 16 s on 16 vCPUs (AMD EPYC)."]}}